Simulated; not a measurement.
{"formula": "IrF3", "space_group": "R-3c", "property": "effective masses", "method": {"name": "r²SCAN without spin–orbit coupling or phonons, as the bare bands' conductivity masses, averaged over each edge's carriers at 300 K", "program": "The DFT code and BoltzTraP2 26.3.1"}, "notes": ["A carrier's mass is the harmonic mean over directions.", "The distance to the next band is the least at one k-point, among the states within 0.1 eV of the edge.", "Spin–orbit coupling on its heavy atoms can change the masses markedly.", "Coordinates of k are in the reciprocal axes of the conventional cell.", "The remaining notes are on the crystal's structure and ground state.", "In our tests on compounds of Rh, Ir, Pd, Pt or Au with oxygen or a halogen, the gap in r²SCAN was typically 30 to 50% narrower than HSE06's, which may itself be too wide."], "caution": "Some of these results are doubtful; see the notes after them.", "values": {"electron_mass_mₑ": 3.5, "electron_masses_by_direction_mₑ": {"in the ab plane": 3.4, "along c": 4.0}, "electron_density_of_states_mass_mₑ": 11, "effective_density_of_conduction_states_at_300_K_per_cm3": 8.8e+20, "conduction_bottom_at": "zone-boundary point k = (0, 0.5, 1)", "distance_to_the_next_conduction_band_eV": 0.11, "hole_mass_mₑ": 2.7, "hole_masses_by_direction_mₑ": {"in the ab plane": 2.8, "along c": 2.4}, "hole_density_of_states_mass_mₑ": 2.4, "effective_density_of_valence_states_at_300_K_per_cm3": 9.6e+19, "valence_top_at": "Γ", "distance_to_the_next_valence_band_eV": 0.45}, "structure": {"cell": {"a": 4.942, "c": 13.718}, "sites": [["Ir", "6b", 0, 0, 0], ["F", "18e", 0.3302, 0, 0.25]], "relaxed_in": "r²SCAN", "starting_structure": "a measured one from the Crystallography Open Database"}, "ground_state": {"method": "r²SCAN", "program": "dft", "energy_above_hull_meV_per_atom": 0, "magnetic_order": "none"}, "notes_on_the_results": {"notes": ["The gap of these bands, 1.66 eV, is well under HSE06's with spin–orbit coupling, 3.11, so their edges may be other states than the real ones, or have other shapes."], "on_the_method": {"known_error": "We have no test on bands as narrow as its electrons', whose masses depend strongly on the functional, and whose real carriers often hop as small polarons."}}, "run_times": {"this_property": ["r²SCAN single point with band energies, 3 runs (8 atoms, 100 k-points): from 4 s (bands at 72 k-points) to 9 s (bands at 290 k-points) on 4 vCPUs (AMD EPYC), summing to 21 s.", "r²SCAN single point with band energies, 2 runs (8 atoms, 100 k-points, bands at 320 k-points): 5 to 7 s each on 16 vCPUs.", "BoltzTraP2, band interpolation and Boltzmann transport (8 atoms, 4 bands, 576 irreducible k-points): 13 s on 4 vCPUs (AMD EPYC).", "Together these used 5.5 vCPU-minutes."]}}